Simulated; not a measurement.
{"formula": "Li5Pt2H9", "space_group": "I4/mcm", "property": "Seebeck coefficient against doping and temperature", "of": {"carriers": "holes"}, "method": {"name": "Boltzmann equation at a constant relaxation time, on r²SCAN's bands with spin–orbit coupling", "program": "The DFT code and BoltzTraP2 26.3.1", "known_error": "In our tests on 18 doped crystals with gaps under 1 eV in r²SCAN, it missed 76 measured coefficients by 24 μV/K in the median, and nine in ten by under 100."}, "notes": ["BoltzTraP2 interpolated the bands from 90 k-points that symmetry leaves distinct, and misses further points near the edges by about 1 meV.", "The undoped values hang on the gap, and the coefficient above all on the assumption that electrons and holes have the same relaxation time.", "Each mass is that of one parabolic band with as many holes and the same conductivity or Seebeck coefficient. Those are of the holes alone, and count the undoped crystal's own among them.", "The values without an axis are for grains of all orientations side by side.", "While one sign of carrier conducts, the coefficient depends on how the relaxation time changes with energy, and not on its length. The second set of values has scattering in proportion to the density of states, which in doped crystals missed measurements by more, nearly always falling short, and sometimes had the wrong sign.", "The highest power factor is sought among the dopings of 10¹⁷ to 10²¹ per cm³ that give the coefficient the carriers' own sign, and leave the Fermi level within 0.5 eV of the gap.", "Doping only moves the Fermi level in the static crystal's bands, which is crude at 10²¹ per cm³. Phonon drag and polarons are left out, and whether the crystal can be so doped or so heated isn't calculated."], "caution": "Some of these results are doubtful; see the notes after them.", "values": {"net_doping_per_cm3": [1e+18, 1e+19, 1e+20, 1e+21], "seebeck_coefficient_microvolt_per_K": {"300 K": [16, 348, 176, 36], "600 K": [-108, -16, 218, 72], "900 K": [-104, -82, 127, 102]}, "seebeck_coefficient_with_scattering_by_density_of_states_microvolt_per_K": {"300 K": [-314, 197, 154, 8], "600 K": [-208, -209, 79, 24], "900 K": [-173, -177, -127, 38]}, "seebeck_coefficient_by_axis_microvolt_per_K": {"a": {"300 K": [14, 365, 191, 37], "600 K": [-93, 5, 232, 73], "900 K": [-86, -62, 150, 108]}, "c": {"300 K": [18, 332, 160, 34], "600 K": [-124, -39, 201, 69], "900 K": [-122, -104, 97, 93]}}, "conductivity_over_relaxation_time_1e18_per_ohm_m_s": {"300 K": [0.06, 0.2, 2.0, 18], "600 K": [0.87, 0.77, 2.0, 17], "900 K": [2.5, 2.4, 2.6, 15]}, "conductivity_over_relaxation_time_by_axis_1e18_per_ohm_m_s": {"a": {"300 K": [0.044, 0.14, 1.5, 17], "600 K": [0.67, 0.6, 1.7, 15], "900 K": [2.0, 1.9, 2.2, 14]}, "c": {"300 K": [0.091, 0.31, 2.9, 20], "600 K": [1.3, 1.1, 2.7, 19], "900 K": [3.7, 3.4, 3.3, 17]}}, "undoped_seebeck_coefficient_microvolt_per_K": {"300 K": -181, "600 K": -116, "900 K": -106}, "undoped_seebeck_coefficient_with_scattering_by_density_of_states_microvolt_per_K": {"300 K": -324, "600 K": -207, "900 K": -173}, "undoped_seebeck_coefficient_by_axis_microvolt_per_K": {"a": {"300 K": -184, "600 K": -102, "900 K": -89}, "c": {"300 K": -178, "600 K": -131, "900 K": -124}}, "undoped_conductivity_over_relaxation_time_1e18_per_ohm_m_s": {"300 K": 0.071, "600 K": 0.89, "900 K": 2.6}, "undoped_conductivity_over_relaxation_time_by_axis_1e18_per_ohm_m_s": {"a": {"300 K": 0.053, "600 K": 0.69, "900 K": 2.0}, "c": {"300 K": 0.11, "600 K": 1.3, "900 K": 3.7}}, "undoped_carriers_of_each_sign_per_cm3": {"300 K": 8.1e+17, "600 K": 1e+19, "900 K": 3.1e+19}, "fermi_level_below_the_valence_band_top_eV": {"300 K": [-0.1, -0.05, 0.02, 0.22], "600 K": [-0.14, -0.12, -0.02, 0.2], "900 K": [-0.18, -0.16, -0.07, 0.18]}, "conductivity_mass_in_electron_masses": {"300 K": [1.5, 1.5, 1.4, 1.6], "600 K": [1.5, 1.5, 1.5, 1.7], "900 K": [1.6, 1.6, 1.6, 1.9]}, "seebeck_mass_in_electron_masses": {"300 K": [1.8, 1.8, 1.7, 1.2], "600 K": [1.5, 1.5, 1.5, 1.2], "900 K": [1.4, 1.4, 1.4, 1.2]}, "highest_power_factor_over_relaxation_time_1e10_W_per_m_K2_s": {"300 K": 6.2, "600 K": 13, "900 K": 18}, "doping_at_that_power_factor_per_cm3": {"300 K": 1e+20, "600 K": 3e+20, "900 K": 5e+20}, "seebeck_coefficient_at_that_power_factor_microvolt_per_K": {"300 K": 152, "600 K": 153, "900 K": 141}, "gap_of_these_bands_eV": 0.17}, "structure": {"cell": {"a": 8.314, "c": 8.465}, "sites": [["Li", "4c", 0, 0, 0], ["Li", "16l", 0.149, 0.649, 0.1581], ["Pt", "8h", 0.3421, 0.8421, 0], ["H", "4d", 0, 0.5, 0], ["H", "32m", 0.0743, 0.2283, 0.1353]], "relaxed_in": "r²SCAN", "starting_structure": "a calculated one from the Materials Project"}, "ground_state": {"method": "r²SCAN", "program": "dft", "energy_above_hull_meV_per_atom": 4, "magnetic_order": "none"}, "notes_on_the_results": {"notes": ["The undoped crystal's own electrons and holes change the coefficient by 10 μV/K or more up to 10¹⁹ per cm³ at 300 K, up to 10²⁰ at 600 K and up to 10²⁰ at 900 K, and the second set's often at heavier doping and lower temperature too. Those values, of which some even have their sign reversed, hang on the gap, and on giving electrons and holes the same relaxation time. r²SCAN usually makes a gap too narrow. HSE06 gives these bands a gap of 0.78 eV.", "The bands have a gap of 0.17 eV, against a gap of 0.15 eV without spin–orbit coupling.", "Within 0.3 eV of their top, the valence bands have maxima at the zone-boundary point k = (0, 0, 1) (one valley). Here k is in the reciprocal axes of the conventional cell. Valleys with a barrier of under 15 meV between them count as one.", "The remaining notes are on the crystal's structure and ground state.", "In r²SCAN, a gap as narrow as this crystal's is often half the real one, or less."]}, "run_times": {"this_property": ["r²SCAN+SOC single point with band energies, 3 runs (32 atoms, 4×4×4 k-mesh): from 18 s (bands at 89 k-points) to 22 s (bands at 18 k-points) on 16 vCPUs, summing to 60 s.", "BoltzTraP2, band interpolation and Boltzmann transport (32 atoms, 3 bands, 90 irreducible k-points): 3 s on 4 vCPUs (AMD EPYC).", "BoltzTraP2, band interpolation and search for valleys (32 atoms, 3 bands, 90 irreducible k-points): 2 s on 4 vCPUs (AMD EPYC).", "Together these used 16 vCPU-minutes."]}}